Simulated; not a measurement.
{"formula": "Nb5Cr4Al", "space_group": "P4/mmm", "property": "relaxed structure and formation energy", "method": {"name": "r²SCAN", "program": "dft", "known_error": "On magnetic metals in our tests, it missed measured formation enthalpies by 0.08 eV per atom and volumes by 2% on average. Its competing phases and elements may have used any of our builds. Put on one zero, their energies agreed within 0.13 meV per atom in nine of ten, but about one magnetic run in fifty ended in another state."}, "notes": ["The hull is built from a list of measured and predicted phases of these elements, in the same method. Most of those were relaxed by a learned potential and then loosely by DFT, which in a few left the potential's cell as it was.", "In our tests the cohesive energies of 22 transition metals missed by 0.4 eV per atom on average, and a compound carries its elements' errors in proportion.", "The states at the Fermi level are averaged over about 0.1 eV.", "A label such as Nb1 counts that element's sites, in the structure's order.", "The formation energy is relative to bcc Nb, antiferromagnetic bcc Cr and fcc Al.", "Our list of phases has no other structure of this formula, so none was compared.", "r²SCAN puts the magnetic metals Cr, Fe and Co too low in energy beside many of their compounds, so one that has been made can seem unstable, most of all where that element is among its competing phases. In our tests, the formation energies of CoSb, Co₂P, Zr₂Co, HfCo₂, FeGe, FeSi and Cr₃Si lay about 0.1 to 0.2 eV per atom above measured ones, but those of Pt's alloys with Cr or Fe (CrPt₃, FePt, FePt₃ and Fe₃Pt) lay about as far below.", "r²SCAN can give a metal moments that are too large, or that the real one lacks, and can choose the wrong order."], "caution": "Some of these results are doubtful; see the notes after them.", "values": {"formation_energy_eV_per_atom": 0.087, "energy_above_hull_meV_per_atom": 192, "cohesive_energy_eV_per_atom": 4.88, "band_gap_eV": 0.0, "states_at_fermi_level_per_eV_per_atom": 0.59, "unenhanced_sommerfeld_coefficient_mJ_per_K2_per_mol_of_atoms": 1.4, "density_g_per_cm3": 7.61, "volume_Å3_per_atom": 15.26, "magnetic_order": "antiferromagnetic", "kind_of_order_is_decided_in_this_method": false, "net_moment_μB_per_formula_unit": 0.0, "dimensions_of_bonding": 3, "is_polar": false, "nearest_neighbours_Å": {"Nb–Cr": 2.62, "Nb–Al": 2.8}, "neighbours": {"Nb1": "8 Cr at 2.69 Å and 6 Nb (2 at 3.09 and 4 at 3.13 Å)", "Nb2": "8 Cr (4 at 2.71 and 4 at 2.72 Å) and 6 Nb (1 at 2.98, 1 at 3.09 and 4 at 3.13 Å)", "Nb3": "4 Cr at 2.62 Å, 4 Al at 2.80 Å and 6 Nb (1 at 2.98, 4 at 3.13 and 1 at 3.41 Å)", "Cr1": "8 Nb (4 at 2.69 and 4 at 2.71 Å) and 6 Cr (1 at 3.06 and 5 at 3.13 Å)", "Cr2": "8 Nb (4 at 2.62 and 4 at 2.72 Å), 1 Al at 3.11 Å and 5 Cr at 3.13 Å", "Al": "8 Nb at 2.80 Å, 2 Cr at 3.11 Å and 4 Al at 3.13 Å"}, "lowest_mixture_of_other_formulas": [{"formula": "Cr", "share_of_atoms": 0.4}, {"formula": "Nb2Al", "space_group": "P4_2/mnm", "share_of_atoms": 0.3, "formation_energy_eV_per_atom": -0.349, "structure_is_from": "the Materials Project"}, {"formula": "Nb", "share_of_atoms": 0.3}], "energy_above_that_mixture_meV_per_atom": 192}, "structure": {"cell": {"a": 3.133, "c": 15.552}, "sites": [["Nb", "1a", 0, 0, 0], ["Nb", "2g", 0, 0, 0.1989], ["Nb", "2g", 0, 0, 0.3904], ["Cr", "2h", 0.5, 0.5, 0.0984], ["Cr", "2h", 0.5, 0.5, 0.2998], ["Al", "1d", 0.5, 0.5, 0.5]], "relaxed_in": "r²SCAN", "before_relaxation": {"source": "a guess, made by putting other elements into a known structure and scaling its cell", "space_group": "P4/mmm", "cell": {"a": 3.136, "c": 15.127}, "sites": [["Nb", "1a", 0, 0, 0], ["Nb", "2g", 0, 0, 0.2019], ["Nb", "2g", 0, 0, 0.3986], ["Cr", "2h", 0.5, 0.5, 0.1017], ["Cr", "2h", 0.5, 0.5, 0.3062], ["Al", "1d", 0.5, 0.5, 0.5]]}}, "notes_on_the_results": {"notes": ["DFT reaches this structure both by itself and after a learned potential has taken the relaxation's first steps. No distortion of lower symmetry was looked for, except any that an order of spins or orbitals brings, so the crystal may be unstable against one.", "The magnetic order is undecided, since the lowest states are too close to rank with confidence."]}, "run_times": {"relaxation_and_ground_state": ["The learned potential PET-OMat, first guess at the structure, which DFT may not use (10 atoms): 8 s on 4 vCPUs (AMD EPYC).", "r²SCAN single point, 4 runs (10 atoms, spin-polarised): from 17 s (64 k-points) to 44 s (256 k-points, light settings) on 4 vCPUs (AMD EPYC), summing to 1.9 min.", "r²SCAN single point, 4 runs (20 atoms, 128 k-points, spin-polarised, light settings): 29 to 40 s each on 16 vCPUs (AMD EPYC), summing to 2.3 min.", "r²SCAN relaxation, 2 runs (10 atoms, spin-polarised, 7 steps): 17 s (288 k-points) and 18 s (256 k-points) on 16 vCPUs (AMD EPYC).", "r²SCAN relaxation (10 atoms, 98 k-points, spin-polarised, 6 steps): 30 s on 4 vCPUs (AMD EPYC).", "r²SCAN single point, 12 runs (10 atoms): from 11 s (256 k-points, light settings) to 34 s (576 k-points, spin-polarised) on 4 vCPUs (AMD EPYC), summing to 5.1 min.", "r²SCAN single point, 19 runs (spin-polarised): from 10 s (20 atoms, 128 k-points, light settings) to 33 s (40 atoms, 64 k-points, light settings) on 16 vCPUs, summing to 5.9 min.", "r²SCAN single point with band energies (20 atoms, 288 k-points, bands at 120 k-points, spin-polarised): 40 s on 16 vCPUs (AMD EPYC).", "Together these used 3.0 vCPU-hours."]}}